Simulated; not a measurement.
{"formula": "Y8Ni2S", "space_group": "C2/m", "property": "relaxed structure and formation energy", "method": {"name": "r²SCAN", "program": "dft", "known_error": "On alloys and other crystals with few anions or none in our tests, it missed measured formation enthalpies by 0.05 eV per atom and volumes by 1.5% on average. Its competing phases and elements may have used any of our builds. Put on one zero, their energies agreed within 0.13 meV per atom in nine of ten, but about one magnetic run in fifty ended in another state."}, "notes": ["A learned potential took the relaxation's first steps, and DFT finished it. No distortion of lower symmetry was looked for, except any that an order of spins or orbitals brings, so the crystal may be unstable against one.", "The hull is built from a list of measured and predicted phases of these elements, in the same method. Most of those were relaxed by a learned potential and then loosely by DFT, which in a few left the potential's cell as it was.", "In our tests the cohesive energies of 22 transition metals missed by 0.4 eV per atom on average, and a compound carries its elements' errors in proportion.", "The states at the Fermi level are averaged over about 0.1 eV.", "A label such as Y1 counts that element's sites, in the structure's order.", "Our list of phases has no other structure of this formula, so none was compared.", "r²SCAN can give a metal moments that are too large, or that the real one lacks, and can choose the wrong order."], "caution": "Some of these results are doubtful; see the notes after them.", "structure": {"cell": {"a": 18.087, "b": 3.693, "c": 8.94, "beta": 95.87}, "sites": [["Y", "4i", 0.0971, 0, 0.5594], ["Y", "4i", 0.1543, 0, 0.9725], ["Y", "4i", 0.2812, 0, 0.6792], ["Y", "4i", 0.4838, 0, 0.7795], ["Ni", "4i", 0.3264, 0, 0.2488], ["S", "2a", 0, 0, 0]], "relaxed_in": "r²SCAN", "before_relaxation": {"source": "a calculated one from the Alexandria database", "space_group": "C2/m", "cell": {"a": 18.033, "b": 3.742, "c": 8.785, "beta": 95.67}, "sites": [["Y", "4i", 0.0984, 0, 0.5576], ["Y", "4i", 0.1543, 0, 0.9747], ["Y", "4i", 0.2837, 0, 0.6764], ["Y", "4i", 0.4843, 0, 0.7803], ["Ni", "4i", 0.3228, 0, 0.2521], ["S", "2a", 0, 0, 0]]}}, "values": {"formation_energy_eV_per_atom": -0.528, "energy_above_hull_meV_per_atom": 38, "cohesive_energy_eV_per_atom": 4.64, "band_gap_eV": 0.0, "states_at_fermi_level_per_eV_per_atom": 0.73, "unenhanced_sommerfeld_coefficient_mJ_per_K2_per_mol_of_atoms": 1.71, "density_g_per_cm3": 4.81, "volume_Å3_per_atom": 27.0, "magnetic_order": "antiferromagnetic", "kind_of_order_is_decided_in_this_method": false, "net_moment_μB_per_formula_unit": 0.0, "dimensions_of_bonding": 3, "is_polar": false, "nearest_neighbours_Å": {"Y–S": 2.69, "Y–Ni": 2.75}, "neighbours": {"Y1": "2 Ni at 2.79 Å (83° apart) and 11 Y at 3.39 to 3.73 Å", "Y2": "2 Ni at 2.75 Å, 1 S at 2.83 Å and 6 Y at 3.66 to 3.73 Å", "Y3": "2 Ni at 2.80 Å (82° apart) and 11 Y at 3.39 to 3.77 Å", "Y4": "2 S at 2.69 Å (86° apart), 1 Ni at 3.47 Å and 7 Y at 3.51 to 3.72 Å", "Ni": "7 Y (6 at 2.75 to 2.80 and 1 at 3.47 Å)", "S": "6 Y (4 at 2.69 and 2 at 2.83 Å) [SY₆ octahedron, angles 86 to 94°]"}, "shortest_distances_of_other_pairs_Å": {"Ni–Ni": 3.69}, "lowest_mixture_of_other_formulas": [{"formula": "Y3Ni", "space_group": "Pnma", "share_of_atoms": 0.654, "formation_energy_eV_per_atom": -0.206, "structure_is_from": "the Materials Project"}, {"formula": "Y6NiS5", "space_group": "C2/m", "share_of_atoms": 0.218, "formation_energy_eV_per_atom": -1.974, "structure_is_from": "Alexandria"}, {"formula": "Y", "share_of_atoms": 0.127}], "energy_above_that_mixture_meV_per_atom": 38}, "notes_on_the_results": {"notes": ["The formation energy is relative to hcp Y (ferromagnetic in r²SCAN, unlike the real metal; the moments lower that metal by about 40 meV per Y atom), ferromagnetic fcc Ni and orthorhombic S₈.", "The relaxed crystal is itself among the listed phases, one from Alexandria.", "The magnetic order is undecided, since the lowest states are too close to rank with confidence.", "Against the structure on which the magnetic orders were first compared, the lowest one's relaxation shifts atoms by up to 0.06 Å."]}, "run_times": {"relaxation_and_ground_state": ["The learned potential PET-OMat, first guess at the structure, which DFT may not use (11 atoms): 9 s on 4 vCPUs (AMD EPYC).", "r²SCAN single point, 9 runs (spin-polarised): from 10 s (11 atoms, 36 k-points) to 3.3 min (22 atoms, 160 k-points) on 16 vCPUs, summing to 9.7 min.", "r²SCAN single point, 6 runs (light settings): from 21 s (11 atoms, 120 k-points) to 7.7 min (22 atoms, 60 k-points, spin-polarised) on 4 vCPUs, summing to 13 min.", "r²SCAN single point, 6 runs (spin-polarised): from 4 s (22 atoms, 75 k-points, light settings) to 6 s (11 atoms, 320 k-points) on one H100 GPU, summing to 28 s.", "r²SCAN relaxation, 3 runs (spin-polarised): from 40 s (11 atoms, 150 k-points, 6 steps) to 91 s (22 atoms, 80 k-points, 5 steps) on 16 vCPUs (AMD EPYC), summing to 3.1 min.", "r²SCAN relaxation (11 atoms, 144 k-points, spin-polarised, 5 steps): 7.6 min on 4 vCPUs (Intel Xeon 6975P-C).", "r²SCAN single point with band energies (11 atoms, 320 k-points, bands at 241 k-points, spin-polarised): 70 s on 16 vCPUs (AMD EPYC).", "Together these used 5.1 vCPU-hours and 28 s of an H100."]}}